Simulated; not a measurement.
{"material": "amorphous Sc₀.₉Ba₀.₁O₁.₄₅ on 4H-SiC", "family": "amorphous insulators on GaN and silicon carbide", "design": {"channel": "4H-SiC", "host": "Sc", "guest": "Ba", "share": 0.1, "nitrogen": 0}, "what": "one periodic stack of amorphous Sc₀.₉Ba₀.₁O₁.₄₅ and 4H-SiC(0001), with two interfaces", "formula": "Ba4Sc36C120H24O70Si120", "method": "Quenched from the melt with the learned potential PET-MAD, and partly relaxed in r²SCAN with the channel's inner planes held. The barriers use this stack's line-up, HSE06 edges for the channel, and dielectric-dependent PBE0 edges for the vibrating glass. The channel is two mirrored halves, whose backs are capped with hydrogen and face each other across a gap.", "check_against_measurements": {"summary": "Barriers for holes were compared with 18 photoemission values from three groups, mostly of simple oxides on GaN. A change of insulator within one group's values was 0.63 eV off, against 1.03 eV for predicting no change, but among the metal oxides alone it was hardly better than predicting no change. Barriers for electrons failed the same check (1.6 eV off, no better than no change), and oxynitrides, the interface's own dipole and the other properties are unchecked.", "properties": {"barrier for holes": {"bar": "missed, with an error in a change of 0.63 eV, where 0.5 was allowed and predicting no change gives 1.03", "least_change_taken_as_resolved": "0.65 eV"}}, "failed": {"barrier for electrons": "an error in a change of 1.63 eV, against a bar of 0.50 and 1.60 for predicting no change"}}, "known_limit": "Against 12 measured cases on GaN and SiC, ten of this method's conduction edges were within about 0.8 eV, as often high as low. MgO's was about 3 eV too low, and that of an oxide of Al and Ti 1.5 eV too high. So a change in the barrier for electrons between insulators was no better than predicting none.", "caveats": ["By our own rule, a cell is partly crystallised if its cations' strongest Bragg peak is over half a perfect crystal's. Glassy ones have 0.15 to 0.4 of it, and some lie between.", "The hybrid's gaps of these glasses can miss those of real films by about 2 eV either way. Silica's is 9.9 eV against a measured 8.9 (Afanas'ev and Stesmans, 2000), and MgO's barriers on GaN are 2.3 eV for holes and 0.1 for electrons, against a measured 1.2 and 2.8 (Supardan and colleagues, 2019)."], "quench_ps": 13.8, "partly_crystallised": false, "strongest_bragg_peak_of_the_cations": 0.289, "barriers_ev": {"electrons": 1.825, "holes": 0.917}, "r2scan_gap_at_one_k_point_ev": 0.792, "largest_force_left_ev_angstrom": 0.096, "structure_from_learned_potential": {"lattice_angstrom": [[9.228, 5.328, 0.0], [-9.228, 5.328, 0.0], [0.0, 0.0, 46.72]], "sites_fractional": [["Si", 0.0014, 0.5018, 0.587], ["Si", 0.1688, 0.8343, 0.5872], ["Si", 0.0004, 0.0008, 0.5882], ["Si", 0.1659, 0.3336, 0.5863], ["Si", 0.3344, 0.6692, 0.5865], ["Si", 0.3337, 0.1674, 0.5867], ["Si", 0.5013, 0.5013, 0.5856], ["Si", 0.671, 0.8383, 0.5869], ["Si", 0.5029, 0.0029, 0.5869], ["Si", 0.6673, 0.3363, 0.5872], ["Si", 0.8355, 0.6689, 0.5873], ["Si", 0.8356, 0.1688, 0.5872], ["C", 0.168, 0.6681, 0.5731], ["C", 0.335, 0.001, 0.5737], ["C", 0.167, 0.1669, 0.5736], ["C", 0.3343, 0.5018, 0.5732], ["C", 0.5023, 0.8357, 0.5736], ["C", 0.5005, 0.3345, 0.573], ["C", 0.6688, 0.6692, 0.5738], ["C", 0.8354, 0.0021, 0.5732], ["C", 0.6679, 0.1695, 0.5737], ["C", 0.8344, 0.502, 0.5738], ["C", 0.0017, 0.8342, 0.5739], ["C", 0.0009, 0.3355, 0.5733], ["Si", 0.1667, 0.6668, 0.5328], ["Si", 0.3335, 0.0001, 0.5329], ["Si", 0.1663, 0.1664, 0.533], ["Si", 0.3333, 0.5002, 0.5326], ["Si", 0.5005, 0.834, 0.5329], ["Si", 0.5, 0.3333, 0.5326], ["Si", 0.6674, 0.6673, 0.5329], ["Si", 0.8337, 0.0003, 0.5329], ["Si", 0.6667, 0.167, 0.533], ["Si", 0.8335, 0.5003, 0.533], ["Si", 0.0002, 0.8334, 0.5332], ["Si", 0.9999, 0.3335, 0.5328], ["C", 0.1667, 0.5, 0.5193], ["C", 0.3333, 0.8333, 0.5193], ["C", 0.1667, 1.0, 0.5193], ["C", 0.3333, 0.3333, 0.5193], ["C", 0.5, 0.6667, 0.5193], ["C", 0.5, 0.1667, 0.5193], ["C", 0.6667, 0.5, 0.5193], ["C", 0.8333, 0.8333, 0.5193], ["C", 0.6667, 1.0, 0.5193], ["C", 0.8333, 0.3333, 0.5193], ["C", 0.0, 0.6667, 0.5193], ["C", 0.0, 0.1667, 0.5193], ["Si", 0.1667, 0.5, 0.4788], ["Si", 0.3333, 0.8333, 0.4788], ["Si", 0.1667, 1.0, 0.4788], ["Si", 0.3333, 0.3333, 0.4788], ["Si", 0.5, 0.6667, 0.4788], ["Si", 0.5, 0.1667, 0.4788], ["Si", 0.6667, 0.5, 0.4788], ["Si", 0.8333, 0.8333, 0.4788], ["Si", 0.6667, 1.0, 0.4788], ["Si", 0.8333, 0.3333, 0.4788], ["Si", 0.0, 0.6667, 0.4788], ["Si", 0.0, 0.1667, 0.4788], ["C", 0.1667, 0.6667, 0.4653], ["C", 0.3333, 0.0, 0.4653], ["C", 0.1667, 0.1667, 0.4653], ["C", 0.3333, 0.5, 0.4653], ["C", 0.5, 0.8333, 0.4653], ["C", 0.5, 0.3333, 0.4653], ["C", 0.6667, 0.6667, 0.4653], ["C", 0.8333, 0.0, 0.4653], ["C", 0.6667, 0.1667, 0.4653], ["C", 0.8333, 0.5, 0.4653], ["C", 0.0, 0.8333, 0.4653], ["C", 0.0, 0.3333, 0.4653], ["Si", 0.1667, 0.6667, 0.4249], ["Si", 0.3333, 0.0, 0.4249], ["Si", 0.1667, 0.1667, 0.4249], ["Si", 0.3333, 0.5, 0.4249], ["Si", 0.5, 0.8333, 0.4249], ["Si", 0.5, 0.3333, 0.4249], ["Si", 0.6667, 0.6667, 0.4249], ["Si", 0.8333, 0.0, 0.4249], ["Si", 0.6667, 0.1667, 0.4249], ["Si", 0.8333, 0.5, 0.4249], ["Si", 0.0, 0.8333, 0.4249], ["Si", 0.0, 0.3333, 0.4249], ["C", 1.0, 0.5, 0.4115], ["C", 0.1667, 0.8333, 0.4115], ["C", 0.0, 0.0, 0.4115], ["C", 0.1667, 0.3333, 0.4115], ["C", 0.3333, 0.6667, 0.4115], ["C", 0.3333, 0.1667, 0.4115], ["C", 0.5, 0.5, 0.4115], ["C", 0.6667, 0.8333, 0.4115], ["C", 0.5, 1.0, 0.4115], ["C", 0.6667, 0.3333, 0.4115], ["C", 0.8333, 0.6667, 0.4115], ["C", 0.8333, 0.1667, 0.4115], ["Si", 1.0, 0.5, 0.371], ["Si", 0.1667, 0.8333, 0.371], ["Si", 0.0, 0.0, 0.371], ["Si", 0.1667, 0.3333, 0.371], ["Si", 0.3333, 0.6667, 0.371], ["Si", 0.3333, 0.1667, 0.371], ["Si", 0.5, 0.5, 0.371], ["Si", 0.6667, 0.8333, 0.371], ["Si", 0.5, 1.0, 0.371], ["Si", 0.6667, 0.3333, 0.371], ["Si", 0.8333, 0.6667, 0.371], ["Si", 0.8333, 0.1667, 0.371], ["C", 0.1667, 0.6667, 0.3575], ["C", 0.3333, 0.0, 0.3575], ["C", 0.1667, 0.1667, 0.3575], ["C", 0.3333, 0.5, 0.3575], ["C", 0.5, 0.8333, 0.3575], ["C", 0.5, 0.3333, 0.3575], ["C", 0.6667, 0.6667, 0.3575], ["C", 0.8333, 0.0, 0.3575], ["C", 0.6667, 0.1667, 0.3575], ["C", 0.8333, 0.5, 0.3575], ["C", 0.0, 0.8333, 0.3575], ["C", 0.0, 0.3333, 0.3575], ["H", 0.1667, 0.6667, 0.3346], ["H", 0.3333, 0.0, 0.3346], ["H", 0.1667, 0.1667, 0.3346], ["H", 0.3333, 0.5, 0.3346], ["H", 0.5, 0.8333, 0.3346], ["H", 0.5, 0.3333, 0.3346], ["H", 0.6667, 0.6667, 0.3346], ["H", 0.8333, 0.0, 0.3346], ["H", 0.6667, 0.1667, 0.3346], ["H", 0.8333, 0.5, 0.3346], ["H", 0.0, 0.8333, 0.3346], ["H", 0.0, 0.3333, 0.3346], ["Si", 0.0, 0.5019, 0.0009], ["Si", 0.1689, 0.8364, 0.9981], ["Si", 0.9985, 0.0015, 0.0071], ["Si", 0.1614, 0.3382, 0.0021], ["Si", 0.3336, 0.6693, 0.0074], ["Si", 0.3311, 0.1695, 0.9999], ["Si", 0.4982, 0.5001, 0.9992], ["Si", 0.668, 0.8295, 0.9976], ["Si", 0.5007, 0.0072, 0.9974], ["Si", 0.6652, 0.3362, 0.9992], ["Si", 0.8327, 0.666, 0.9986], ["Si", 0.835, 0.1738, 0.9974], ["C", 0.1671, 0.6703, 0.014], ["C", 0.3328, 0.0023, 0.0124], ["C", 0.165, 0.17, 0.0139], ["C", 0.3337, 0.5018, 0.0143], ["C", 0.5027, 0.8377, 0.0114], ["C", 0.4974, 0.3349, 0.0136], ["C", 0.6663, 0.6654, 0.0127], ["C", 0.8307, 0.0019, 0.0119], ["C", 0.6674, 0.1687, 0.0124], ["C", 0.8335, 0.5026, 0.0133], ["C", 0.0002, 0.834, 0.0126], ["C", 0.9961, 0.3349, 0.0146], ["Si", 0.1665, 0.6674, 0.0547], ["Si", 0.3339, 0.0009, 0.0532], ["Si", 0.1668, 0.1673, 0.0548], ["Si", 0.3338, 0.5002, 0.055], ["Si", 0.5011, 0.835, 0.0538], ["Si", 0.5002, 0.3337, 0.0537], ["Si", 0.6667, 0.6658, 0.0534], ["Si", 0.8323, 0.0004, 0.0539], ["Si", 0.6669, 0.1676, 0.0531], ["Si", 0.8325, 0.4999, 0.0536], ["Si", 1.0, 0.8329, 0.0542], ["Si", 0.998, 0.3332, 0.0543], ["C", 0.1667, 0.5, 0.0672], ["C", 0.3333, 0.8333, 0.0672], ["C", 0.1667, 1.0, 0.0672], ["C", 0.3333, 0.3333, 0.0672], ["C", 0.5, 0.6667, 0.0672], ["C", 0.5, 0.1667, 0.0672], ["C", 0.6667, 0.5, 0.0672], ["C", 0.8333, 0.8333, 0.0672], ["C", 0.6667, 1.0, 0.0672], ["C", 0.8333, 0.3333, 0.0672], ["C", 0.0, 0.6667, 0.0672], ["C", 0.0, 0.1667, 0.0672], ["Si", 0.1667, 0.5, 0.1078], ["Si", 0.3333, 0.8333, 0.1078], ["Si", 0.1667, 1.0, 0.1078], ["Si", 0.3333, 0.3333, 0.1078], ["Si", 0.5, 0.6667, 0.1078], ["Si", 0.5, 0.1667, 0.1078], ["Si", 0.6667, 0.5, 0.1078], ["Si", 0.8333, 0.8333, 0.1078], ["Si", 0.6667, 1.0, 0.1078], ["Si", 0.8333, 0.3333, 0.1078], ["Si", 0.0, 0.6667, 0.1078], ["Si", 0.0, 0.1667, 0.1078], ["C", 0.1667, 0.6667, 0.1213], ["C", 0.3333, 0.0, 0.1213], ["C", 0.1667, 0.1667, 0.1213], ["C", 0.3333, 0.5, 0.1213], ["C", 0.5, 0.8333, 0.1213], ["C", 0.5, 0.3333, 0.1213], ["C", 0.6667, 0.6667, 0.1213], ["C", 0.8333, 0.0, 0.1213], ["C", 0.6667, 0.1667, 0.1213], ["C", 0.8333, 0.5, 0.1213], ["C", 0.0, 0.8333, 0.1213], ["C", 0.0, 0.3333, 0.1213], ["Si", 0.1667, 0.6667, 0.1617], ["Si", 0.3333, 0.0, 0.1617], ["Si", 0.1667, 0.1667, 0.1617], ["Si", 0.3333, 0.5, 0.1617], ["Si", 0.5, 0.8333, 0.1617], ["Si", 0.5, 0.3333, 0.1617], ["Si", 0.6667, 0.6667, 0.1617], ["Si", 0.8333, 0.0, 0.1617], ["Si", 0.6667, 0.1667, 0.1617], ["Si", 0.8333, 0.5, 0.1617], ["Si", 0.0, 0.8333, 0.1617], ["Si", 0.0, 0.3333, 0.1617], ["C", 1.0, 0.5, 0.175], ["C", 0.1667, 0.8333, 0.175], ["C", 0.0, 0.0, 0.175], ["C", 0.1667, 0.3333, 0.175], ["C", 0.3333, 0.6667, 0.175], ["C", 0.3333, 0.1667, 0.175], ["C", 0.5, 0.5, 0.175], ["C", 0.6667, 0.8333, 0.175], ["C", 0.5, 1.0, 0.175], ["C", 0.6667, 0.3333, 0.175], ["C", 0.8333, 0.6667, 0.175], ["C", 0.8333, 0.1667, 0.175], ["Si", 1.0, 0.5, 0.2156], ["Si", 0.1667, 0.8333, 0.2156], ["Si", 0.0, 0.0, 0.2156], ["Si", 0.1667, 0.3333, 0.2156], ["Si", 0.3333, 0.6667, 0.2156], ["Si", 0.3333, 0.1667, 0.2156], ["Si", 0.5, 0.5, 0.2156], ["Si", 0.6667, 0.8333, 0.2156], ["Si", 0.5, 1.0, 0.2156], ["Si", 0.6667, 0.3333, 0.2156], ["Si", 0.8333, 0.6667, 0.2156], ["Si", 0.8333, 0.1667, 0.2156], ["C", 0.1667, 0.6667, 0.2291], ["C", 0.3333, 0.0, 0.2291], ["C", 0.1667, 0.1667, 0.2291], ["C", 0.3333, 0.5, 0.2291], ["C", 0.5, 0.8333, 0.2291], ["C", 0.5, 0.3333, 0.2291], ["C", 0.6667, 0.6667, 0.2291], ["C", 0.8333, 0.0, 0.2291], ["C", 0.6667, 0.1667, 0.2291], ["C", 0.8333, 0.5, 0.2291], ["C", 0.0, 0.8333, 0.2291], ["C", 0.0, 0.3333, 0.2291], ["H", 0.1667, 0.6667, 0.252], ["H", 0.3333, 0.0, 0.252], ["H", 0.1667, 0.1667, 0.252], ["H", 0.3333, 0.5, 0.252], ["H", 0.5, 0.8333, 0.252], ["H", 0.5, 0.3333, 0.252], ["H", 0.6667, 0.6667, 0.252], ["H", 0.8333, 0.0, 0.252], ["H", 0.6667, 0.1667, 0.252], ["H", 0.8333, 0.5, 0.252], ["H", 0.0, 0.8333, 0.252], ["H", 0.0, 0.3333, 0.252], ["O", 0.3793, 0.0111, 0.6769], ["O", 0.5071, 0.7298, 0.785], ["O", 0.9448, 0.5119, 0.725], ["Sc", 0.4996, 0.6697, 0.6477], ["O", 0.2238, 0.9054, 0.8457], ["O", 0.8347, 0.6682, 0.6233], ["O", 0.0345, 0.3623, 0.6837], ["O", 0.1555, 0.8181, 0.9641], ["O", 0.8366, 0.5173, 0.6749], ["O", 0.001, 0.5737, 0.8392], ["Sc", 0.144, 0.4446, 0.8088], ["Sc", 0.6256, 0.8079, 0.7061], ["O", 0.7979, 0.9685, 0.6782], ["O", 0.17, 0.6661, 0.6698], ["Sc", 0.183, 0.7413, 0.8188], ["O", 0.31, 0.4019, 0.81], ["Ba", 0.2512, 0.5858, 0.72], ["Sc", 0.1384, 0.4722, 0.6502], ["O", 0.341, 0.1739, 0.6219], ["Sc", 0.8523, 0.0736, 0.7567], ["O", 0.1707, 0.3384, 0.6214], ["O", 0.5086, 0.6193, 0.7261], ["Sc", 0.8119, 0.004, 0.8318], ["O", 0.7097, 0.5368, 0.9023], ["Sc", 0.8585, 0.8596, 0.6524], ["Sc", 0.9524, 0.8701, 0.7662], ["O", 0.4863, 0.1566, 0.7372], ["O", 0.4171, 0.2962, 0.9135], ["O", 0.5449, 0.229, 0.8017], ["Sc", 0.2988, 0.3323, 0.9397], ["O", 0.0148, 0.5128, 0.9666], ["O", 0.8037, 0.6569, 0.749], ["Sc", 0.5097, 0.9045, 0.7724], ["O", 0.9684, 0.0182, 0.8599], ["O", 0.1439, 0.3241, 0.9148], ["Sc", 0.0078, 0.6731, 0.6486], ["O", 0.8636, 0.9584, 0.7944], ["O", 0.5934, 0.1867, 0.9049], ["O", 0.6664, 0.6745, 0.6709], ["Sc", 0.501, 0.1921, 0.9399], ["O", 0.071, 0.8092, 0.7372], ["Ba", 0.1927, 0.2807, 0.8642], ["O", 0.4074, 0.2112, 0.851], ["Sc", 0.5612, 0.3286, 0.8814], ["O", 0.5071, 0.834, 0.6706], ["Sc", 0.9831, 0.5988, 0.7641], ["Sc", 0.6192, 0.6591, 0.7613], ["Sc", 0.8558, 0.3438, 0.6963], ["O", 0.5045, 0.0047, 0.6229], ["O", 0.3376, 0.6735, 0.622], ["Sc", 0.6612, 0.6311, 0.937], ["O", 0.6742, 0.8196, 0.9636], ["O", 0.8521, 0.1862, 0.9628], ["Ba", 0.2106, 0.0586, 0.7135], ["O", 0.8338, 0.166, 0.6217], ["O", 0.5018, 0.0186, 0.9628], ["Sc", 0.6683, 0.6739, 0.8721], ["O", 0.0014, 0.7475, 0.7958], ["O", 0.8226, 0.4289, 0.7874], ["O", 0.6276, 0.5608, 0.8016], ["O", 0.8398, 0.6677, 0.9635], ["O", 0.0193, 0.7622, 0.8999], ["Sc", 0.0057, 0.6678, 0.9372], ["Sc", 0.7736, 0.2759, 0.8229], ["Sc", 0.0101, 0.3617, 0.9379], ["O", 0.6959, 0.0986, 0.7817], ["Sc", 0.5045, 0.1739, 0.6486], ["O", 0.1738, 0.8284, 0.6225], ["O", 0.0343, 0.0694, 0.7486], ["O", 0.9594, 0.2656, 0.825], ["O", 0.9887, 0.8149, 0.6764], ["O", 0.0073, 0.5102, 0.6221], ["Sc", 0.4712, 0.639, 0.8236], ["O", 0.9933, 0.9921, 0.6226], ["Ba", 0.6644, 0.9873, 0.9203], ["O", 0.3694, 0.9034, 0.7993], ["Sc", 0.7002, 0.0297, 0.6498], ["O", 0.5017, 0.5022, 0.6217], ["O", 0.6546, 0.3384, 0.965], ["Sc", 0.6579, 0.2507, 0.7635], ["O", 0.6728, 0.8408, 0.6226], ["Sc", 0.0437, 0.8809, 0.8641], ["O", 0.329, 0.4966, 0.6669], ["O", 0.8556, 0.7079, 0.8532], ["Sc", 0.9075, 0.6722, 0.7107], ["Sc", 0.4784, 0.3656, 0.819], ["O", 0.4836, 0.5, 0.9641], ["O", 0.6583, 0.3423, 0.6222], ["Sc", 0.8256, 0.5865, 0.8174], ["Sc", 0.6714, 0.5011, 0.6522], ["O", 0.3199, 0.1781, 0.9654], ["O", 0.4901, 0.8777, 0.7287], ["O", 0.2762, 0.6176, 0.8325], ["O", 0.4878, 0.3311, 0.6687], ["Sc", 0.3346, 0.8409, 0.6514], ["O", 0.7422, 0.8714, 0.7431], ["O", 0.1457, 0.5778, 0.7783], ["O", 0.6473, 0.0866, 0.8411], ["O", 0.9712, 0.4902, 0.9121], ["Sc", 0.9009, 0.5564, 0.8774], ["Sc", 0.3335, 0.3375, 0.6452], ["O", 0.6264, 0.7392, 0.9087], ["O", 0.641, 0.8061, 0.8446], ["O", 0.7244, 0.4061, 0.8492], ["O", 0.762, 0.1929, 0.729], ["Sc", 0.4441, 0.0566, 0.8307], ["Sc", 0.5444, 0.063, 0.7088], ["O", 0.4993, 0.5003, 0.8556], ["O", 0.1621, 0.3525, 0.9682], ["O", 0.6717, 0.1774, 0.673]]}, "structure_after_r2scan": {"lattice_angstrom": [[9.228, 5.328, 0.0], [-9.228, 5.328, 0.0], [0.0, 0.0, 46.72]], "sites_fractional": [["Si", 0.0012, 0.4993, 0.5865], ["Si", 0.1683, 0.8321, 0.5871], ["Si", 1.0, 0.9988, 0.5879], ["Si", 0.1663, 0.3314, 0.5859], ["Si", 0.3339, 0.6671, 0.5861], ["Si", 0.3337, 0.1653, 0.5866], ["Si", 0.5008, 0.4986, 0.5854], ["Si", 0.6706, 0.8361, 0.5864], ["Si", 0.5024, 0.0007, 0.5867], ["Si", 0.667, 0.3338, 0.5871], ["Si", 0.8352, 0.6665, 0.5871], ["Si", 0.835, 0.1666, 0.5869], ["C", 0.1677, 0.6663, 0.5729], ["C", 0.3346, 0.9991, 0.5737], ["C", 0.167, 0.1649, 0.5735], ["C", 0.3344, 0.5001, 0.573], ["C", 0.502, 0.834, 0.5734], ["C", 0.5003, 0.3326, 0.5728], ["C", 0.6684, 0.667, 0.5737], ["C", 0.8353, 0.0004, 0.573], ["C", 0.6675, 0.1676, 0.5735], ["C", 0.834, 0.4999, 0.5736], ["C", 0.0015, 0.8325, 0.5738], ["C", 0.0008, 0.3332, 0.5731], ["Si", 0.1667, 0.6666, 0.5328], ["Si", 0.3334, 0.9997, 0.533], ["Si", 0.1663, 0.1659, 0.533], ["Si", 0.3333, 0.5, 0.5327], ["Si", 0.5005, 0.8337, 0.5329], ["Si", 0.4999, 0.333, 0.5327], ["Si", 0.6673, 0.6669, 0.5329], ["Si", 0.8337, 0.0, 0.5329], ["Si", 0.6666, 0.1668, 0.5331], ["Si", 0.8334, 0.4999, 0.533], ["Si", 0.0002, 0.833, 0.5332], ["Si", 0.9999, 0.3331, 0.5328], ["C", 0.1667, 0.5, 0.5193], ["C", 0.3333, 0.8333, 0.5193], ["C", 0.1667, 1.0, 0.5193], ["C", 0.3333, 0.3333, 0.5193], ["C", 0.5, 0.6667, 0.5193], ["C", 0.5, 0.1667, 0.5193], ["C", 0.6667, 0.5, 0.5193], ["C", 0.8333, 0.8333, 0.5193], ["C", 0.6667, 1.0, 0.5193], ["C", 0.8333, 0.3333, 0.5193], ["C", 0.0, 0.6667, 0.5193], ["C", 0.0, 0.1667, 0.5193], ["Si", 0.1667, 0.5, 0.4788], ["Si", 0.3333, 0.8333, 0.4788], ["Si", 0.1667, 1.0, 0.4788], ["Si", 0.3333, 0.3333, 0.4788], ["Si", 0.5, 0.6667, 0.4788], ["Si", 0.5, 0.1667, 0.4788], ["Si", 0.6667, 0.5, 0.4788], ["Si", 0.8333, 0.8333, 0.4788], ["Si", 0.6667, 1.0, 0.4788], ["Si", 0.8333, 0.3333, 0.4788], ["Si", 0.0, 0.6667, 0.4788], ["Si", 0.0, 0.1667, 0.4788], ["C", 0.1667, 0.6667, 0.4653], ["C", 0.3333, 0.0, 0.4653], ["C", 0.1667, 0.1667, 0.4653], ["C", 0.3333, 0.5, 0.4653], ["C", 0.5, 0.8333, 0.4653], ["C", 0.5, 0.3333, 0.4653], ["C", 0.6667, 0.6667, 0.4653], ["C", 0.8333, 0.0, 0.4653], ["C", 0.6667, 0.1667, 0.4653], ["C", 0.8333, 0.5, 0.4653], ["C", 0.0, 0.8333, 0.4653], ["C", 0.0, 0.3333, 0.4653], ["Si", 0.1667, 0.6667, 0.4249], ["Si", 0.3333, 0.0, 0.4249], ["Si", 0.1667, 0.1667, 0.4249], ["Si", 0.3333, 0.5, 0.4249], ["Si", 0.5, 0.8333, 0.4249], ["Si", 0.5, 0.3333, 0.4249], ["Si", 0.6667, 0.6667, 0.4249], ["Si", 0.8333, 0.0, 0.4249], ["Si", 0.6667, 0.1667, 0.4249], ["Si", 0.8333, 0.5, 0.4249], ["Si", 0.0, 0.8333, 0.4249], ["Si", 0.0, 0.3333, 0.4249], ["C", 1.0, 0.5, 0.4115], ["C", 0.1667, 0.8333, 0.4115], ["C", 0.0, 0.0, 0.4115], ["C", 0.1667, 0.3333, 0.4115], ["C", 0.3333, 0.6667, 0.4115], ["C", 0.3333, 0.1667, 0.4115], ["C", 0.5, 0.5, 0.4115], ["C", 0.6667, 0.8333, 0.4115], ["C", 0.5, 1.0, 0.4115], ["C", 0.6667, 0.3333, 0.4115], ["C", 0.8333, 0.6667, 0.4115], ["C", 0.8333, 0.1667, 0.4115], ["Si", 1.0, 0.5, 0.371], ["Si", 0.1667, 0.8333, 0.371], ["Si", 0.0, 0.0, 0.371], ["Si", 0.1667, 0.3333, 0.371], ["Si", 0.3333, 0.6667, 0.371], ["Si", 0.3333, 0.1667, 0.371], ["Si", 0.5, 0.5, 0.371], ["Si", 0.6667, 0.8333, 0.371], ["Si", 0.5, 1.0, 0.371], ["Si", 0.6667, 0.3333, 0.371], ["Si", 0.8333, 0.6667, 0.371], ["Si", 0.8333, 0.1667, 0.371], ["C", 0.1667, 0.6667, 0.3575], ["C", 0.3333, 0.0, 0.3575], ["C", 0.1667, 0.1667, 0.3575], ["C", 0.3333, 0.5, 0.3575], ["C", 0.5, 0.8333, 0.3575], ["C", 0.5, 0.3333, 0.3575], ["C", 0.6667, 0.6667, 0.3575], ["C", 0.8333, 0.0, 0.3575], ["C", 0.6667, 0.1667, 0.3575], ["C", 0.8333, 0.5, 0.3575], ["C", 0.0, 0.8333, 0.3575], ["C", 0.0, 0.3333, 0.3575], ["H", 0.1667, 0.6667, 0.3346], ["H", 0.3333, 0.0, 0.3346], ["H", 0.1667, 0.1667, 0.3346], ["H", 0.3333, 0.5, 0.3346], ["H", 0.5, 0.8333, 0.3346], ["H", 0.5, 0.3333, 0.3346], ["H", 0.6667, 0.6667, 0.3346], ["H", 0.8333, 0.0, 0.3346], ["H", 0.6667, 0.1667, 0.3346], ["H", 0.8333, 0.5, 0.3346], ["H", 0.0, 0.8333, 0.3346], ["H", 0.0, 0.3333, 0.3346], ["Si", 0.9995, 0.4993, 0.0007], ["Si", 0.1681, 0.8338, 0.9978], ["Si", 0.9979, 0.9999, 0.0068], ["Si", 0.1611, 0.3372, 0.0019], ["Si", 0.3328, 0.6677, 0.0072], ["Si", 0.3303, 0.1662, 0.9997], ["Si", 0.497, 0.4978, 0.9988], ["Si", 0.6666, 0.8272, 0.9971], ["Si", 0.4998, 0.0045, 0.9973], ["Si", 0.6647, 0.3342, 0.9988], ["Si", 0.8318, 0.6641, 0.9982], ["Si", 0.8337, 0.1703, 0.9974], ["C", 0.1663, 0.6683, 0.014], ["C", 0.3319, 0.9998, 0.0124], ["C", 0.1646, 0.1686, 0.0138], ["C", 0.3333, 0.5007, 0.0142], ["C", 0.502, 0.8359, 0.0116], ["C", 0.4967, 0.3328, 0.0133], ["C", 0.6654, 0.6635, 0.0125], ["C", 0.8299, 0.9995, 0.012], ["C", 0.6668, 0.1671, 0.0123], ["C", 0.8331, 0.5009, 0.0131], ["C", 0.9995, 0.8325, 0.0125], ["C", 0.9955, 0.3326, 0.0145], ["Si", 0.1665, 0.6672, 0.0545], ["Si", 0.3337, 0.0003, 0.053], ["Si", 0.1665, 0.167, 0.0546], ["Si", 0.3337, 0.5, 0.0548], ["Si", 0.5009, 0.8343, 0.0537], ["Si", 0.5002, 0.3333, 0.0534], ["Si", 0.6664, 0.6652, 0.0531], ["Si", 0.8322, 0.9999, 0.0538], ["Si", 0.6669, 0.1674, 0.0528], ["Si", 0.8322, 0.4993, 0.0533], ["Si", 0.9999, 0.8327, 0.054], ["Si", 0.9978, 0.3327, 0.0541], ["C", 0.1667, 0.5, 0.0672], ["C", 0.3333, 0.8333, 0.0672], ["C", 0.1667, 1.0, 0.0672], ["C", 0.3333, 0.3333, 0.0672], ["C", 0.5, 0.6667, 0.0672], ["C", 0.5, 0.1667, 0.0672], ["C", 0.6667, 0.5, 0.0672], ["C", 0.8333, 0.8333, 0.0672], ["C", 0.6667, 1.0, 0.0672], ["C", 0.8333, 0.3333, 0.0672], ["C", 0.0, 0.6667, 0.0672], ["C", 0.0, 0.1667, 0.0672], ["Si", 0.1667, 0.5, 0.1078], ["Si", 0.3333, 0.8333, 0.1078], ["Si", 0.1667, 1.0, 0.1078], ["Si", 0.3333, 0.3333, 0.1078], ["Si", 0.5, 0.6667, 0.1078], ["Si", 0.5, 0.1667, 0.1078], ["Si", 0.6667, 0.5, 0.1078], ["Si", 0.8333, 0.8333, 0.1078], ["Si", 0.6667, 1.0, 0.1078], ["Si", 0.8333, 0.3333, 0.1078], ["Si", 0.0, 0.6667, 0.1078], ["Si", 0.0, 0.1667, 0.1078], ["C", 0.1667, 0.6667, 0.1213], ["C", 0.3333, 0.0, 0.1213], ["C", 0.1667, 0.1667, 0.1213], ["C", 0.3333, 0.5, 0.1213], ["C", 0.5, 0.8333, 0.1213], ["C", 0.5, 0.3333, 0.1213], ["C", 0.6667, 0.6667, 0.1213], ["C", 0.8333, 0.0, 0.1213], ["C", 0.6667, 0.1667, 0.1213], ["C", 0.8333, 0.5, 0.1213], ["C", 0.0, 0.8333, 0.1213], ["C", 0.0, 0.3333, 0.1213], ["Si", 0.1667, 0.6667, 0.1617], ["Si", 0.3333, 0.0, 0.1617], ["Si", 0.1667, 0.1667, 0.1617], ["Si", 0.3333, 0.5, 0.1617], ["Si", 0.5, 0.8333, 0.1617], ["Si", 0.5, 0.3333, 0.1617], ["Si", 0.6667, 0.6667, 0.1617], ["Si", 0.8333, 0.0, 0.1617], ["Si", 0.6667, 0.1667, 0.1617], ["Si", 0.8333, 0.5, 0.1617], ["Si", 0.0, 0.8333, 0.1617], ["Si", 0.0, 0.3333, 0.1617], ["C", 1.0, 0.5, 0.175], ["C", 0.1667, 0.8333, 0.175], ["C", 0.0, 0.0, 0.175], ["C", 0.1667, 0.3333, 0.175], ["C", 0.3333, 0.6667, 0.175], ["C", 0.3333, 0.1667, 0.175], ["C", 0.5, 0.5, 0.175], ["C", 0.6667, 0.8333, 0.175], ["C", 0.5, 1.0, 0.175], ["C", 0.6667, 0.3333, 0.175], ["C", 0.8333, 0.6667, 0.175], ["C", 0.8333, 0.1667, 0.175], ["Si", 1.0, 0.5, 0.2156], ["Si", 0.1667, 0.8333, 0.2156], ["Si", 0.0, 0.0, 0.2156], ["Si", 0.1667, 0.3333, 0.2156], ["Si", 0.3333, 0.6667, 0.2156], ["Si", 0.3333, 0.1667, 0.2156], ["Si", 0.5, 0.5, 0.2156], ["Si", 0.6667, 0.8333, 0.2156], ["Si", 0.5, 1.0, 0.2156], ["Si", 0.6667, 0.3333, 0.2156], ["Si", 0.8333, 0.6667, 0.2156], ["Si", 0.8333, 0.1667, 0.2156], ["C", 0.1667, 0.6667, 0.2291], ["C", 0.3333, 0.0, 0.2291], ["C", 0.1667, 0.1667, 0.2291], ["C", 0.3333, 0.5, 0.2291], ["C", 0.5, 0.8333, 0.2291], ["C", 0.5, 0.3333, 0.2291], ["C", 0.6667, 0.6667, 0.2291], ["C", 0.8333, 0.0, 0.2291], ["C", 0.6667, 0.1667, 0.2291], ["C", 0.8333, 0.5, 0.2291], ["C", 0.0, 0.8333, 0.2291], ["C", 0.0, 0.3333, 0.2291], ["H", 0.1667, 0.6667, 0.252], ["H", 0.3333, 0.0, 0.252], ["H", 0.1667, 0.1667, 0.252], ["H", 0.3333, 0.5, 0.252], ["H", 0.5, 0.8333, 0.252], ["H", 0.5, 0.3333, 0.252], ["H", 0.6667, 0.6667, 0.252], ["H", 0.8333, 0.0, 0.252], ["H", 0.6667, 0.1667, 0.252], ["H", 0.8333, 0.5, 0.252], ["H", 0.0, 0.8333, 0.252], ["H", 0.0, 0.3333, 0.252], ["O", 0.3813, 0.0045, 0.6772], ["O", 0.503, 0.6955, 0.7827], ["O", 0.9627, 0.5052, 0.7238], ["Sc", 0.4995, 0.6656, 0.6466], ["O", 0.2216, 0.873, 0.8466], ["O", 0.835, 0.6639, 0.623], ["O", 0.0322, 0.3488, 0.6819], ["O", 0.154, 0.8131, 0.9639], ["O", 0.8375, 0.5077, 0.6751], ["O", 0.9911, 0.5427, 0.84], ["Sc", 0.147, 0.4084, 0.805], ["Sc", 0.6301, 0.7885, 0.7049], ["O", 0.798, 0.9609, 0.6777], ["O", 0.1697, 0.6593, 0.6693], ["Sc", 0.1796, 0.7074, 0.8199], ["O", 0.3136, 0.3685, 0.8081], ["Ba", 0.2542, 0.5683, 0.7187], ["Sc", 0.1376, 0.4662, 0.6493], ["O", 0.3425, 0.1711, 0.6217], ["Sc", 0.849, 0.0442, 0.7563], ["O", 0.1737, 0.3355, 0.6209], ["O", 0.5173, 0.5966, 0.7247], ["Sc", 0.8088, 0.9815, 0.8303], ["O", 0.7102, 0.525, 0.9024], ["Sc", 0.8617, 0.8547, 0.652], ["Sc", 0.9631, 0.8516, 0.7661], ["O", 0.4872, 0.1295, 0.7379], ["O", 0.4187, 0.2934, 0.9139], ["O", 0.5448, 0.1961, 0.8028], ["Sc", 0.2925, 0.3193, 0.9397], ["O", 0.0147, 0.5069, 0.9664], ["O", 0.8158, 0.6333, 0.7496], ["Sc", 0.501, 0.8705, 0.7722], ["O", 0.9693, 0.9998, 0.8582], ["O", 0.1328, 0.3004, 0.915], ["Sc", 0.0075, 0.6662, 0.6482], ["O", 0.8568, 0.9242, 0.7935], ["O", 0.5853, 0.1715, 0.905], ["O", 0.6659, 0.6697, 0.6695], ["Sc", 0.4997, 0.1855, 0.9399], ["O", 0.0818, 0.8067, 0.7366], ["Ba", 0.1892, 0.2659, 0.8632], ["O", 0.4037, 0.1841, 0.8513], ["Sc", 0.5542, 0.3142, 0.8808], ["O", 0.5082, 0.829, 0.6703], ["Sc", 0.9762, 0.5651, 0.7643], ["Sc", 0.6281, 0.637, 0.7596], ["Sc", 0.8573, 0.3321, 0.6964], ["O", 0.5037, 0.0007, 0.6226], ["O", 0.3374, 0.67, 0.6215], ["Sc", 0.6578, 0.616, 0.9362], ["O", 0.6706, 0.8164, 0.9633], ["O", 0.8497, 0.1782, 0.9628], ["Ba", 0.2227, 0.0572, 0.7148], ["O", 0.8323, 0.1628, 0.6213], ["O", 0.5001, 0.0132, 0.9628], ["Sc", 0.6662, 0.6575, 0.8713], ["O", 0.0061, 0.7192, 0.7958], ["O", 0.8187, 0.3994, 0.7877], ["O", 0.6261, 0.5334, 0.801], ["O", 0.838, 0.6638, 0.9631], ["O", 0.0182, 0.749, 0.9001], ["Sc", 0.0028, 0.6578, 0.9374], ["Sc", 0.7799, 0.2614, 0.8248], ["Sc", 0.0071, 0.3508, 0.9382], ["O", 0.6879, 0.0574, 0.7811], ["Sc", 0.5064, 0.1689, 0.649], ["O", 0.1728, 0.8238, 0.6223], ["O", 0.0396, 0.058, 0.7503], ["O", 0.9594, 0.2385, 0.8224], ["O", 0.9882, 0.806, 0.6761], ["O", 0.007, 0.5055, 0.6215], ["Sc", 0.471, 0.6074, 0.8215], ["O", 0.9931, 0.9898, 0.6223], ["Ba", 0.6576, 0.9731, 0.9196], ["O", 0.369, 0.8707, 0.8014], ["Sc", 0.7019, 0.0231, 0.6492], ["O", 0.5004, 0.497, 0.6214], ["O", 0.6547, 0.3366, 0.9646], ["Sc", 0.6567, 0.2153, 0.7643], ["O", 0.6722, 0.8369, 0.622], ["Sc", 0.0452, 0.864, 0.8637], ["O", 0.3298, 0.4935, 0.6665], ["O", 0.8556, 0.6897, 0.8529], ["Sc", 0.9228, 0.6649, 0.7108], ["Sc", 0.4806, 0.3358, 0.8187], ["O", 0.4795, 0.4933, 0.9639], ["O", 0.6579, 0.3376, 0.6221], ["Sc", 0.8244, 0.5671, 0.8173], ["Sc", 0.6726, 0.4956, 0.6523], ["O", 0.3163, 0.169, 0.9652], ["O", 0.4973, 0.8567, 0.7284], ["O", 0.2687, 0.5753, 0.8307], ["O", 0.4883, 0.3261, 0.6687], ["Sc", 0.3343, 0.8355, 0.6511], ["O", 0.7565, 0.8451, 0.7403], ["O", 0.143, 0.5438, 0.7764], ["O", 0.6557, 0.0678, 0.842], ["O", 0.9704, 0.4788, 0.9124], ["Sc", 0.8967, 0.5405, 0.8778], ["Sc", 0.3334, 0.3319, 0.6453], ["O", 0.6263, 0.7266, 0.908], ["O", 0.6368, 0.7796, 0.8425], ["O", 0.7178, 0.3869, 0.8493], ["O", 0.7665, 0.1781, 0.7296], ["Sc", 0.445, 0.0279, 0.8318], ["Sc", 0.5465, 0.0421, 0.7081], ["O", 0.5002, 0.4756, 0.8555], ["O", 0.1638, 0.3527, 0.9679], ["O", 0.6722, 0.1687, 0.6734]]}, "definitions": "The barrier for holes is the channel's valence edge less the insulator's, and that for electrons is the insulator's conduction edge less the channel's. By our own rule, the glass's valence edge passes over one filled level for every 20 anions, which in oxides usually puts it 0.2 to 0.7 eV under the highest, and with nitrogen can put it further. Its conduction edge passes over up to as many empty levels that are spread over fewer than ten atoms.", "run_times": ["r²SCAN and HSE06 on the channel's crystal (8 atoms): 8 s on 16 vCPUs (Intel Xeon).", "melt, quench and vibrations of the glass with PET-MAD, 6 runs (103 atoms): 1,893 to 2,039 s each on 4 vCPUs (AMD EPYC).", "r²SCAN relaxation of the glass in the DFT code, 6 runs (103 atoms): 103 to 408 s each on 16 vCPUs (AMD EPYC).", "levels of the glass in the DFT code, once with HSE06 and twice with dielectric-dependent PBE0, 6 runs (103 atoms): 281 to 485 s each on 16 vCPUs (AMD EPYC).", "melt and quench of the insulator on the channel with PET-MAD, 10 runs (278 atoms): 634 to 1,672 s each on 16 vCPUs (AMD EPYC, Intel Xeon).", "r²SCAN relaxation of the stack in the DFT code, 10 runs (374 atoms): 178 to 445 s each on 16 vCPUs (AMD EPYC, Intel Xeon)."]}